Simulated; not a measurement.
{"step": "Ni(iPr-amd)2* → Ni(iPr-amd)* + iPr-amd*", "covered_by": "Cl*, 6 in the cell, or 3.9 a nm²", "abbreviations": {"iPr-amd": "N,N'-diisopropylacetamidinate, C8H17N2"}, "face": "NiSi(111)", "about": "Part of a network of reactions for the thermal atomic layer deposition of NiSi on itself. The slab was cut from the crystal at rev-vdW-DF2's lattice (a = 5.156, b = 3.364, c = 5.600 Å), and is 8.2 Å thick, with its lowest 57% of atoms held and Ni and Si outermost. In rev-vdW-DF2 it had the lowest surface energy, by only 1 to 3%, of 39 endings of 9 low-index faces that aren't polar, each in its smallest cell, at chemical potentials midway between those of the film's equilibria with its two neighbouring solids. In rev-vdW-DF2's tests of this slab with Cl, CO and an adatom, a finer k-mesh than the energies' moved an energy of adsorption by up to 0.01 eV (0.8%), a wider cell (where the site was the same) by 0.009 eV (0.7%), and more held layers by 0.03 eV (2.3%), where the percentages are of those energies' mean size.", "method": "Plane-wave PAW DFT in our DFT code. rev-vdW-DF2 made the structures and vibrations, from starts that learned potentials proposed, and r²SCAN+rVV10, optB88-vdW and RPBE are single points on those structures. optB88-vdW is close kin to rev-vdW-DF2, so their agreement shows little. RPBE has no dispersion, so it binds large fragments too weakly, to the slab and to each other. A star marks what is adsorbed. Energies are electronic, with no zero-point energy unless they say so. PET-MAD ran with D3 dispersion. The slab is Ni56Si64, with its lowest 68 atoms held, in a cell of 1.54 nm² by 27.5 Å, with a dipole correction. Its k-mesh is 2×2 shifted for structures and 3×3 shifted for energies, which are extrapolated from a Gaussian smearing of 0.2 eV. Each energy had a search for lower electronic states. rev-vdW-DF2's also tested for a magnet, and the other methods have spin only where it found one. In a bond or a structure the slab's atoms are marked (s) and the layer's (l), and z is from the slab's highest atom under the layer alone. Atoms count as bonded within 1.22 times the sum of their covalent radii plus 0.1 Å, and hollows of different stacking aren't told apart. Wavenumbers are with the slab held still, so by the reduced mass the stretch of a bond to one of its atoms is too low, by up to about half where that atom is much the lighter. The layer is held still too, so the stretch of a heavy atom's bond to one of its light atoms can be several times too low. The layer's copies are spectators, and whatever the equation names is added to them. Every structure has that same count, which stay whole on the slab but are arranged anew, and its energy is taken against the layer alone, as its own search arranged it, which needn't be the lowest way. What is added can squeeze the spectators into the rest of a small cell, which can cost more than on a wide face at this coverage. Only a metal atom that is added, bare or in a complex, may bond to spectators, and not if one of its ligands is their like. Any other bond to one counts as another species, and so as another step. Whether such a layer would form, or last at a process's temperature, isn't tested here. Each reactant and product is at its lowest found, in a cell of its own with the whole layer. But Ni(iPr-amd)2* was sought by landing the free molecule, so a lower form may lie behind a barrier. A path may pass through such a form, and the values still count from the given one.", "the_layer_alone_in_rev-vdW-DF2": {"copies_by_their_bonds": {"Cl to 1 Si": 6}}, "search": "The learned potential PET-MAD began 32 scans, tried tops in 144 further arrangements of the spectators, and refined the lowest. DFT tried 2 of its lowest paths, and a lower one may exist. Moves between sites, of the spectators too, are taken to be faster than the step.", "known_errors": ["Against 15 barriers of small molecules on Ru, Rh, Ir and NiAl, derived from measurements (three are those of functionals that match molecular beams, one of them RPBE), the mean absolute error was 0.41 eV (46% of the mean size) in rev-vdW-DF2, 0.50 (55%) in r²SCAN+rVV10, 0.35 (39%) in optB88-vdW and 0.16 (18%) in RPBE. On average rev-vdW-DF2 put the 7 from the gas 0.56 eV (77%) too low, the 5 splittings on the surface 0.29 eV (31%) too low and the 3 recombinations 0.28 eV (22%) too high. In rev-vdW-DF2, 29 differences between them of over 0.2 eV (0.87 on average) were 58% off, and 86% had the right sign. So rev-vdW-DF2 missed our pass mark (0.2 eV and 25%, with differences under 50% off and 85% right in sign). RPBE met it. Trends between faces are barely tested. No measured case had a halogen, a precursor or a large ligand, or was on Mo or a silicide.", "In all 26 whole reactions that were checked against tabulated enthalpies (of metal halides, carbonyls and RuO₄), all four methods put the way from the gaseous precursor to the film too far uphill, by a mean 1.6 to 1.9 eV a molecule (47% to 57% of the mean size). Their spread doesn't show this error, and how it's shared among the steps is unknown.", "That check is of clean faces. Among spectators only two values were checked, water's binding among O on Ru and CO's barrier to burning among O on Rh (with 0.44 of a layer, against the measured 0.5), and the mean absolute error was 0.18 eV (20% of the mean size) in rev-vdW-DF2, 0.33 (37%) in r²SCAN+rVV10, 0.18 (21%) in optB88-vdW and 0.27 (30%) in RPBE. These are too few for a pass.", "A lower arrangement may exist. A fragment that is no step's reactant has seldom had such a start.", "Of 161 random states and tops on covered faces, a search twice as long from another seed found one lower by over 0.1 eV for 29 (18%), by 1.12 eV at most, and only a higher one for 25. It found one for 1 of the 2 that had none.", "In 14 random cases with no spin in the narrower cells, VASP's r²SCAN+rVV10 gave the saddles' heights over their two ends within 0.008 eV of this program's on average (1.0% of their mean size), and 0.04 eV at worst."], "outcome": "The top is a saddle that was converged on DFT's forces, with a negative curvature along its mode. DFT relaxations from its two sides gave the structures before and after it. Those could stop at 0.05 eV/Å, so either may be a shelf and no true minimum.", "top_above_the_reactants_eV": {"covered": {"rev-vdW-DF2": 0.37, "r²SCAN+rVV10": 0.5, "optB88-vdW": 0.42, "RPBE": 0.88, "range": "0.51 eV, 94% of their mean size (0.13 eV without RPBE)"}}, "top_above_the_free_molecule_eV": {"covered": {"rev-vdW-DF2": -1.91, "r²SCAN+rVV10": -2.06, "optB88-vdW": -2.2, "RPBE": 2.8, "range": "5.00 eV, 223% of their mean size (0.29 eV without RPBE)", "signs": "differ, but only by RPBE's"}}, "entrance": "PET-MAD pressed the molecule through the layer onto the slab and lifted it off in several ways, and DFT relaxed only the highest point of the lowest one or two, with the height of its centre held and springs that keep its bonds from stretching far, which can raise it. A point whose layer then moved by over 0.8 Å is passed over, so the easiest way in may be lower. It lay 2.0 Å from the slab, and at -0.06 eV against the free molecule in rev-vdW-DF2. So no clear barrier over the gas was seen, but the potential may hide one further in. The layer moved by up to 0.5 Å in that relaxation, so a point further in may lie higher.", "rates": {"about": "By transition-state theory, at kT/h over the highest in free energy of the top and the two sides, with no tunnelling, diffusion or count of equivalent paths. Where two fragments meet, a constant is per site, and is to be multiplied by both coverages. The adsorbate's atoms vibrate harmonically on a rigid slab, with imaginary modes and those under 50 cm⁻¹ raised to that, which understates the entropy of what is loosely bound. They leave out the layer's own vibrations and the entropy of its arrangements. The products apart have no energy here, so no rise to them is counted.", "°C": [200, 300, 400], "forward": {"rev-vdW-DF2_zero_point_change_to_the_top_eV": 0.03, "rev-vdW-DF2_prefactor_over_the_top_at_300_°C_per_s": "8.7e+10", "log10_rate_constant_per_s": {"rev-vdW-DF2": [6.7, 7.4, 7.9], "r²SCAN+rVV10": [5.3, 6.3, 6.9], "optB88-vdW": [6.1, 6.9, 7.5], "RPBE": [1.3, 2.9, 4.1], "range": [5.4, 4.5, 3.8], "range_without_RPBE": [1.4, 1.1, 1.0]}}, "from_the_gas": {"about": "Of an ideal gas that is trapped at every collision, and then either leaves or takes this step, on 15 sites a nm². It assumes a free way to where the path begins, which may be a ready hole in the layer, so the real chance may be orders of magnitude lower.", "collisions_per_site_and_s_at_10_Pa": [4400.0, 4000.0, 3700.0], "log10_chance_per_collision_if_the_way_in_is_free": {"rev-vdW-DF2": [0.0, 0.0, -0.1], "r²SCAN+rVV10": [0.0, 0.0, 0.0], "optB88-vdW": [0.0, 0.0, 0.0], "RPBE": [-44.1, -38.6, -34.8], "range": [44.1, 38.6, 34.8], "range_without_RPBE": [0.0, 0.0, 0.1]}}}, "in_rev-vdW-DF2": {"apart": {"Ni(iPr-amd)2*": "Ni to 1 Ni and 3 Si; N to 1 Si (×2)"}, "along_the_path": {"before": {"eV_against_the_top_on_the_structures_mesh": -0.23, "parting_Ni1–N34_Å": 1.99, "bonded": "Ni to 1 Ni and 3 Si; N to 1 Si (×2)"}, "top": {"eV_against_the_top_on_the_structures_mesh": 0.0, "parting_Ni1–N34_Å": 2.13, "bonded": "Ni to 1 Ni and 3 Si; N to 1 Si (×3)"}, "after": {"eV_against_the_top_on_the_structures_mesh": -0.4, "parting_Ni1–N34_Å": 3.22, "bonded": "Ni to 1 Ni and 3 Si; N to 1 Si (×3)"}}, "at_the_top": {"bonds_to_the_slab_Å": {"Ni1–Si(s)": [2.23, 2.24, 2.55], "Ni1–Ni(s)": [2.6], "N18–Si(s)": [1.86], "N34–Si(s)": [2.17], "N45–Si(s)": [1.92]}, "own_bonds_Å": {"C2–C6": 1.51, "Ni1–N7": 2.0, "C6–N7": 1.3, "N7–C8": 1.48, "C8–C10": 1.52, "C8–C14": 1.53, "C6–N18": 1.4, "N18–C19": 1.5, "C19–C21": 1.53, "C19–C25": 1.53, "C29–C33": 1.51, "Ni1–N34": 2.13, "C33–N34": 1.36, "N34–C35": 1.51, "C35–C37": 1.54, "C35–C41": 1.53, "C33–N45": 1.34, "N45–C46": 1.51, "C46–C48": 1.54, "C46–C52": 1.52}, "bader_charge_e": -1.27, "bader_charges_e": {"Ni1": 0.07, "C2": 0.02, "C6": 0.98, "N7": -1.12, "C8": 0.34, "C10": 0.02, "C14": 0.03, "N18": -1.36, "C19": 0.31, "C21": 0.01, "C25": 0.03, "C29": 0.02, "C33": 0.97, "N34": -1.16, "C35": 0.29, "C37": 0.0, "C41": 0.02, "N45": -1.33, "C46": 0.3, "C48": 0.02, "C52": 0.02}, "work_function_eV": {"the_layer_alone": 5.44, "with_it": 3.72}, "wavenumbers_cm-1": "64 73 89 96 107 109 125 130 132 138 148 152 156 166 170 182 190 201 206 214 221 233 238 245 251 256 264 272 277 284 293 297 309 319 326 334 341 357 373 381 416 425 438 445 453 462 482 493 516 532 564 569 581 673 705 757 790 792 822 870 875 899 900 902 910 913 928 930 941 943 950 981 983 1000 1007 1012 1022 1083 1095 1099 1104 1109 1113 1116 1131 1136 1137 1144 1156 1245 1267 1275 1286 1288 1291 1317 1318 1330 1337 1341 1346 1346 1351 1356 1362 1365 1370 1373 1393 1397 1401 1408 1412 1420 1423 1425 1427 1429 1438 1439 1442 1444 1447 1449 1454 1461 1468 1472 1475 1476 1537 2886 2890 2910 2928 2934 2936 2942 2950 2952 2954 2959 2962 2971 2977 2983 2998 3007 3013 3015 3018 3019 3023 3024 3033 3034 3039 3041 3066 3076 3080 3081 3084 3101 3151", "to_the_nearest_spectators_Å": ["H39–Cl(l) 2.48", "H38–Cl(l) 2.60", "H53–Cl(l) 2.75"], "structure_Å": "Ni1 0.00 0.00 1.32; C2 3.14 -1.43 3.75; H3 3.10 -1.20 4.83; H4 2.91 -2.49 3.63; H5 4.16 -1.28 3.39; C6 2.17 -0.62 2.94; N7 0.90 -0.90 2.87; C8 0.32 -1.94 3.74; H9 1.03 -2.78 3.84; C10 -0.96 -2.49 3.13; H11 -1.47 -3.15 3.84; H12 -0.77 -3.07 2.22; H13 -1.63 -1.67 2.85; C14 0.05 -1.38 5.14; H15 -0.75 -0.62 5.11; H16 -0.29 -2.20 5.80; H17 0.94 -0.92 5.59; N18 2.63 0.39 2.09; C19 3.58 1.43 2.62; H20 4.50 1.37 2.02; C21 2.98 2.83 2.45; H22 3.78 3.59 2.44; H23 2.42 2.93 1.51; H24 2.30 3.08 3.27; C25 3.97 1.32 4.10; H26 4.63 0.49 4.35; H27 3.08 1.28 4.75; H28 4.51 2.25 4.35; C29 -2.89 1.28 4.13; H30 -2.44 2.20 4.50; H31 -2.56 0.46 4.78; H32 -3.98 1.39 4.23; C33 -2.52 1.01 2.70; N34 -1.30 1.42 2.24; C35 -0.54 2.46 3.03; H36 0.26 2.75 2.32; C37 -1.36 3.72 3.32; H38 -2.32 3.71 2.80; H39 -0.81 4.60 2.98; H40 -1.55 3.86 4.40; C41 0.17 1.97 4.29; H42 -0.53 1.66 5.08; H43 0.85 1.13 4.09; H44 0.76 2.81 4.69; N45 -3.41 0.39 1.92; C46 -4.56 -0.38 2.53; H47 -4.77 -1.13 1.75; C48 -4.33 -1.18 3.82; H49 -3.33 -1.62 3.89; H50 -5.04 -2.02 3.81; H51 -4.52 -0.60 4.73; C52 -5.84 0.43 2.71; H53 -6.08 1.04 1.83; H54 -6.67 -0.29 2.86; H55 -5.80 1.11 3.58; Si(s) -0.85 1.70 0.14; Si(s) -1.10 -1.05 -0.31; Ni(s) 1.06 -1.86 -0.15; Si(s) 2.33 0.12 0.28; Si(s) -3.51 0.60 0.01; Cl(l) 1.07 5.95 2.09; Cl(l) -2.76 6.00 1.65; Cl(l) -5.18 3.63 1.98"}}, "notes": ["Ni(iPr-amd)2* is bound differently on the clean face (Ni to 2 Ni and 3 Si; N to 1 Si (×2)), so the two faces' values are of unlike states.", "The clean face's top is no saddle.", "In RPBE the reactant lies above the free molecule at this structure, so barriers and rates from that state mean little there."], "doubts": ["Some of these results are doubtful; see the notes after them."], "notes_on_the_results": {"doubts": ["Ni(iPr-amd)2*, with the layer, moves an atom of the slab by about 0.89 Å, so it doesn't simply lie on the face as that was cut.", "In rev-vdW-DF2 1 of 5 starts of Ni(iPr-amd)2* didn't stay as they were. The lowest of those became Ni(iPr-amd)* + iPr-amd*, 0.06 eV below the given state, which may be short-lived.", "On a rigid slab the saddle has no imaginary mode, so its lowest one is left out of the rates.", "The clean face's top moves an atom of the slab by 1.01 Å, so it doesn't simply lie on the face as that was cut."]}, "run_times": ["a search for a fragment's layers with the learned potential PET-MAD (144 atoms): 4,273 s on 16 vCPUs (AMD EPYC).", "anneals by molecular dynamics, and relaxations with a learned potential, and not DFT (126 atoms): 95 s on one shared H100.", "relaxations with a learned potential, and not DFT (126 atoms): 1 s on one shared H100.", "rev-vdW-DF2 relaxation of a slab in our DFT code, 5 runs (126 atoms): 115 to 398 s each on 16 vCPUs (AMD EPYC, Intel Xeon).", "rev-vdW-DF2 single point on a slab in our DFT code, with a search for lower electronic states, 4 runs (126 to 181 atoms): 57 to 1,082 s each on 16 vCPUs (AMD EPYC, Intel Xeon).", "a search for a fragment's poses with the learned potential PET-MAD (175 atoms): 8,866 s on 16 vCPUs (Intel Xeon).", "a search for a step's saddles with the learned potential PET-MAD, 2 runs (175 to 181 atoms): 4,660 to 7,033 s each on 16 vCPUs (Intel Xeon).", "a search for a fragment's poses among spectators with the learned potential PET-MAD (181 atoms): 2,533 s on 16 vCPUs (AMD EPYC).", "rev-vdW-DF2 search for a saddle and its ends in our DFT code, with the learned potential PET-MAD choosing the steps (181 atoms): 2,071 s on 16 vCPUs (Intel Xeon).", "r²SCAN+rVV10 single point on a slab in our DFT code, with a search for lower electronic states, 2 runs (126 to 181 atoms): 302 to 786 s each on 16 vCPUs (AMD EPYC, Intel Xeon).", "optB88-vdW single point on a slab in our DFT code, with a search for lower electronic states, 2 runs (126 to 181 atoms): 82 to 166 s each on 16 vCPUs (AMD EPYC, Intel Xeon).", "RPBE single point on a slab in our DFT code, with a search for lower electronic states, 2 runs (126 to 181 atoms): 110 to 241 s each on 16 vCPUs (Intel Xeon).", "rev-vdW-DF2 force constants of an adsorbate by finite differences in our DFT code, 10 runs (181 atoms): 1,020 to 2,790 s each on 16 vCPUs (AMD EPYC, Intel Xeon)."]}